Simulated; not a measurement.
{"material": "amorphous SiO₂/largely crystalline HfO₂ with an oxide layer of 50% Pb and 50% Ti", "family": "dipole layers between amorphous silica and largely crystalline hafnia", "design": {"dopant": "Ti", "codopant": "Pb", "share": 50}, "added_cations_1e14_per_cm2": {"Pb": 3.63, "Ti": 3.63}, "method": "Learned potentials made this structure. NEP89 quenched the two films, and PET-MAD relaxed them, and then, with every mass set to 25 u, melted the middle of the stack at 5000 K, held it at 3200 K for 4.5 ps, cooled it to 1400 K in 9 ps and then to 100 K, and relaxed it. r²SCAN at 500 eV (PAW, Γ point, dipole correction) then relaxed it for up to 12 steps, towards 0.12 eV/Å. Atoms tagged 0 stayed where the potentials put them, and those tagged 2 moved as one body. The undoped stacks' and crystalline oxides' values were calculated beforehand in the DFT code, with the same PAW files. A threshold shift is the vacuum step of a blank, which is the same stack with a layer of HfO₂, less this stack's.", "check_against_measurements": "This method missed its check: for six elements, differences between mean shifts were 0.32 V off, where 0.25 was allowed and predicting no change gives 0.44. That supports a large change's direction, and not its size. The other quantities are unchecked. No measured shift was compared for Pb. Measured with Ti alone, in other stacks: about +0.25 V for 1 nm of its oxide (Maeng et al., Applied Physics Letters 96, 082905, 2010).", "limits": "There is no silicon channel, gate metal or fixed charge, and the layer was put at the interface by hand. The potentials have no explicit long-range electrostatics. PET-MAD's energies favour large dipoles more than r²SCAN's do, so it probably exaggerates differences between layers. The slab's free faces can set its gap. The melt's height is fixed by an assumed volume for each oxide, which the added thickness mostly repeats.", "note": "This is one small glass. Its step scatters from glass to glass by 0.6 to 1.2 V, depending on the layer, so only the mean of many is a prediction. A state's shares are as the DFT code divides it among the atoms, and another division would give other shares.", "zero_of_the_shifts": "The blank only adds HfO₂ to HfO₂, which should shift nothing, yet its vacuum step lies 0.26 ± 0.05 V from that of the stack with no layer, for an unknown cause. So the zero of these shifts is unsure by about that much, and those from the blank were mostly more negative than the measured ones.", "threshold_shift_of_all_cells_V": {"mean": -0.456, "standard_error": 0.061, "cells": 127, "mean_from_the_stack_with_no_layer": -0.196}, "r2SCAN": {"vacuum_step_hafnia_less_silica_eV": -0.03, "slab_gap_eV": 3.123, "highest_filled_state_shares": {"O": 0.74, "Si": 0.01, "Hf": 0.03, "Pb": 0.21, "Ti": 0.01}, "lowest_empty_state_shares": {"O": 0.19, "Si": 0.01, "Hf": 0.01, "Pb": 0.01, "Ti": 0.78}, "threshold_shift_V": -1.614, "largest_force_left_eV_per_angstrom": 0.082, "dopants": {"Pb": {"effective_coordination_number": 2.58, "oxygen_bond_angstrom": 2.243, "share_of_its_oxygens_on_Si": 0.44, "share_of_its_oxygens_on_Hf": 0.56}, "Ti": {"effective_coordination_number": 4.11, "oxygen_bond_angstrom": 1.834, "share_of_its_oxygens_on_Si": 0.4, "share_of_its_oxygens_on_Hf": 0.47}}, "Si_O_Si_bridges": 41, "oxygens_on_one_Si": 13, "O_O_bonds": 0}, "structure_from_the_learned_potentials": {"cell_angstrom": [10.5, 10.5, 29.0], "elements": "O O O O O O Si Si Si O O O Si O Si Si Si Si O O O O O Si O O O Si O O Si O O O Si O O O Si O O Si O O O O O Si Si O Si O O O O O Si O O Si O Si O Si Si Si O O Si O O O O Hf Hf O Hf Hf O O Hf O O O Hf O O O O O O O Hf O Hf O O O O O Hf Hf O O O Hf Hf Hf O Hf O Hf O O O Hf O Hf O O O O O Hf O O O O O Hf O O Hf O Hf O O O Hf O O Hf Hf O Pb O Pb Ti O O O O O O O Ti Pb O Ti O Ti Pb O O", "tags": "11001100000011010001100001110101101101101100000100001011100001010101011112222112122221212122212121222122211211112112121221211112221211111111221211111111111111111111", "positions_angstrom": [[10.452, 5.237, 12.175], [0.926, 6.834, 14.022], [2.245, 6.961, 5.793], [9.739, 0.756, 5.007], [1.051, 1.908, 11.273], [7.752, 10.144, 9.178], [4.377, 3.445, 6.575], [8.325, 4.834, 6.355], [2.793, 5.748, 6.722], [3.972, 4.904, 5.943], [1.731, 2.239, 8.645], [9.006, 8.667, 5.334], [5.288, 1.123, 11.799], [2.034, 0.432, 16.515], [6.05, 4.673, 8.583], [8.761, 0.494, 10.13], [5.438, 9.182, 6.411], [8.047, 7.608, 6.132], [8.058, 1.578, 6.778], [5.671, 5.125, 13.85], [3.538, 7.157, 10.754], [2.16, 9.079, 7.544], [0.265, 2.458, 6.583], [9.608, 6.411, 8.366], [4.755, 3.789, 8.135], [6.995, 3.797, 9.506], [3.817, 7.177, 15.091], [0.216, 9.183, 11.267], [3.973, 8.956, 5.736], [8.18, 4.226, 11.619], [6.451, 1.424, 6.655], [5.79, 2.688, 11.545], [9.386, 4.915, 16.513], [10.213, 9.863, 7.214], [9.601, 4.769, 10.905], [10.331, 3.701, 9.955], [1.187, 9.284, 5.136], [5.574, 6.048, 9.314], [5.414, 4.146, 15.109], [9.506, 5.06, 7.468], [9.258, 6.01, 9.896], [10.21, 6.668, 13.002], [5.422, 9.258, 8.054], [1.712, 4.614, 7.194], [3.032, 2.526, 6.461], [6.487, 8.022, 6.005], [5.645, 2.652, 5.943], [4.088, 6.663, 9.425], [9.346, 2.083, 5.917], [3.34, 6.514, 8.034], [2.411, 8.58, 6.008], [6.914, 4.845, 7.202], [5.858, 0.704, 13.237], [8.411, 7.38, 7.741], [0.704, 9.321, 9.718], [10.335, 7.719, 11.744], [0.555, 2.25, 9.794], [0.404, 7.352, 8.137], [8.251, 6.157, 5.418], [1.647, 2.975, 7.216], [6.047, 0.08, 5.852], [3.859, 6.398, 16.486], [5.942, 1.275, 8.188], [7.214, 3.084, 10.924], [10.173, 9.781, 5.593], [6.144, 10.398, 9.035], [8.738, 3.546, 5.434], [5.631, 0.092, 10.546], [0.667, 8.96, 8.158], [5.095, 5.192, 16.418], [2.29, 1.279, 14.099], [3.695, 1.137, 11.696], [5.548, 6.93, 20.099], [2.031, 4.396, 22.461], [9.028, 4.39, 22.467], [0.279, 0.254, 22.169], [0.284, 6.979, 23.562], [7.175, 8.312, 19.795], [6.966, 9.535, 18.151], [7.282, 5.505, 22.182], [8.778, 0.544, 17.742], [7.282, 0.256, 22.176], [5.533, 5.835, 23.993], [0.263, 2.976, 21.978], [3.78, 1.726, 23.562], [7.564, 6.728, 18.523], [2.029, 0.586, 23.979], [4.457, 7.09, 17.855], [5.528, 3.024, 23.946], [1.188, 8.876, 18.097], [2.039, 8.279, 23.925], [3.798, 8.228, 21.974], [0.275, 1.727, 23.561], [3.744, 4.528, 18.662], [3.789, 6.981, 23.561], [3.575, 1.782, 18.095], [9.035, 8.276, 23.939], [5.377, 1.656, 19.916], [2.035, 5.839, 23.985], [2.023, 3.026, 23.928], [5.534, 9.641, 22.457], [8.911, 5.209, 18.425], [9.031, 0.581, 23.987], [3.784, 0.256, 22.167], [5.539, 8.277, 23.937], [7.159, 2.73, 19.808], [2.107, 0.238, 18.551], [5.534, 4.39, 22.47], [2.088, 9.432, 20.364], [3.685, 2.881, 19.864], [1.602, 3.154, 15.924], [5.596, 5.463, 18.709], [5.526, 0.581, 23.985], [9.089, 8.984, 20.164], [1.904, 4.112, 20.366], [7.278, 1.727, 23.569], [5.557, 9.456, 20.354], [9.03, 9.64, 22.46], [8.012, 1.709, 10.876], [9.037, 5.834, 23.991], [3.788, 2.977, 21.981], [2.022, 1.632, 20.111], [3.786, 5.503, 22.177], [0.488, 8.172, 19.792], [0.174, 0.892, 18.547], [0.298, 3.77, 18.318], [7.048, 1.623, 18.019], [9.022, 3.024, 23.945], [7.276, 2.974, 21.984], [2.032, 9.645, 22.454], [2.291, 6.907, 19.864], [0.28, 5.502, 22.176], [3.913, 8.176, 19.791], [9.414, 1.962, 16.472], [0.136, 2.467, 19.938], [9.001, 4.118, 20.247], [9.364, 9.311, 16.834], [10.462, 6.394, 18.986], [1.823, 5.347, 18.723], [5.558, 4.171, 20.36], [0.278, 8.227, 21.976], [7.286, 6.981, 23.568], [5.339, 0.532, 18.174], [7.288, 8.225, 21.979], [2.908, 6.038, 13.414], [9.348, 10.066, 11.305], [7.5, 8.475, 16.08], [2.907, 1.874, 15.73], [8.733, 6.748, 13.645], [8.792, 1.538, 19.866], [3.874, 9.627, 18.399], [6.63, 3.074, 15.283], [9.927, 1.21, 9.27], [2.36, 5.898, 16.862], [7.47, 0.223, 15.655], [10.404, 3.402, 16.472], [0.921, 8.967, 15.865], [1.368, 9.749, 12.237], [6.227, 1.277, 15.005], [7.136, 4.174, 18.346], [2.087, 0.916, 12.396], [6.863, 6.381, 12.576], [4.094, 3.221, 14.951], [4.855, 0.835, 16.124]]}, "structure_after_r2SCAN": {"cell_angstrom": [10.5, 10.5, 29.0], "elements": "O O O O O O Si Si Si O O O Si O Si Si Si Si O O O O O Si O O O Si O O Si O O O Si O O O Si O O Si O O O O O Si Si O Si O O O O O Si O O Si O Si O Si Si Si O O Si O O O O Hf Hf O Hf Hf O O Hf O O O Hf O O O O O O O Hf O Hf O O O O O Hf Hf O O O Hf Hf Hf O Hf O Hf O O O Hf O Hf O O O O O Hf O O O O O Hf O O Hf O Hf O O O Hf O O Hf Hf O Pb O Pb Ti O O O O O O O Ti Pb O Ti O Ti Pb O O", "tags": "11001100000011010001100001110101101101101100000100001011100001010101011112222112122221212122212121222122211211112112121221211112221211111111221211111111111111111111", "positions_angstrom": [[10.527, 5.218, 12.091], [1.042, 6.767, 13.95], [2.245, 6.961, 5.793], [9.739, 0.756, 5.007], [1.043, 1.99, 11.28], [7.778, 10.151, 9.135], [4.377, 3.445, 6.575], [8.325, 4.834, 6.355], [2.793, 5.748, 6.722], [3.972, 4.904, 5.943], [1.731, 2.239, 8.645], [9.006, 8.667, 5.334], [5.293, 1.118, 11.743], [2.138, 0.442, 16.315], [6.05, 4.673, 8.583], [8.776, 0.491, 10.114], [5.438, 9.182, 6.411], [8.047, 7.608, 6.132], [8.058, 1.578, 6.778], [5.811, 5.134, 13.702], [3.477, 7.006, 10.8], [2.16, 9.079, 7.544], [0.265, 2.458, 6.583], [9.608, 6.411, 8.366], [4.755, 3.789, 8.135], [7.007, 3.799, 9.49], [3.976, 7.16, 14.879], [0.251, 9.202, 11.27], [3.973, 8.956, 5.736], [8.212, 4.218, 11.6], [6.451, 1.424, 6.655], [5.796, 2.682, 11.494], [9.492, 4.955, 16.315], [10.213, 9.863, 7.214], [9.608, 4.762, 10.871], [10.312, 3.714, 9.872], [1.187, 9.284, 5.136], [5.557, 6.036, 9.314], [5.556, 4.183, 14.987], [9.506, 5.06, 7.468], [9.241, 6.021, 9.888], [10.318, 6.637, 12.948], [5.422, 9.258, 8.054], [1.712, 4.614, 7.194], [3.032, 2.526, 6.461], [6.487, 8.022, 6.005], [5.645, 2.652, 5.943], [4.051, 6.598, 9.454], [9.346, 2.083, 5.917], [3.34, 6.514, 8.034], [2.411, 8.58, 6.008], [6.914, 4.845, 7.202], [5.874, 0.682, 13.162], [8.411, 7.38, 7.741], [0.729, 9.335, 9.711], [10.42, 7.716, 11.71], [0.551, 2.267, 9.792], [0.404, 7.352, 8.137], [8.251, 6.157, 5.418], [1.647, 2.975, 7.216], [6.047, 0.08, 5.852], [4.0, 6.452, 16.31], [5.942, 1.275, 8.188], [7.233, 3.093, 10.915], [10.173, 9.781, 5.593], [6.166, 10.391, 9.02], [8.738, 3.546, 5.434], [5.681, 0.054, 10.534], [0.667, 8.96, 8.158], [5.263, 5.26, 16.272], [2.408, 1.451, 14.001], [3.706, 1.128, 11.563], [5.628, 6.967, 19.93], [2.11, 4.415, 22.26], [9.107, 4.408, 22.266], [0.358, 0.273, 21.969], [0.364, 6.998, 23.362], [7.26, 8.332, 19.615], [7.063, 9.557, 17.956], [7.362, 5.524, 21.982], [8.873, 0.592, 17.543], [7.362, 0.275, 21.976], [5.613, 5.854, 23.793], [0.343, 2.995, 21.778], [3.86, 1.745, 23.362], [7.662, 6.767, 18.342], [2.108, 0.605, 23.779], [4.576, 7.159, 17.672], [5.607, 3.043, 23.746], [1.257, 8.907, 17.903], [2.119, 8.298, 23.725], [3.878, 8.247, 21.773], [0.355, 1.746, 23.361], [3.84, 4.575, 18.474], [3.868, 7.0, 23.361], [3.646, 1.833, 17.871], [9.114, 8.295, 23.739], [5.446, 1.697, 19.73], [2.114, 5.858, 23.785], [2.102, 3.045, 23.728], [5.614, 9.66, 22.257], [9.003, 5.234, 18.23], [9.11, 0.6, 23.786], [3.863, 0.275, 21.967], [5.618, 8.296, 23.736], [7.25, 2.766, 19.617], [2.175, 0.26, 18.365], [5.613, 4.409, 22.269], [2.163, 9.456, 20.159], [3.762, 2.926, 19.666], [1.76, 3.223, 15.9], [5.699, 5.503, 18.54], [5.605, 0.6, 23.784], [9.17, 9.004, 19.968], [1.979, 4.143, 20.147], [7.358, 1.746, 23.368], [5.646, 9.507, 20.124], [9.109, 9.659, 22.259], [8.028, 1.712, 10.846], [9.117, 5.853, 23.79], [3.868, 2.996, 21.78], [2.113, 1.662, 19.911], [3.866, 5.522, 21.977], [0.561, 8.188, 19.599], [0.262, 0.945, 18.335], [0.34, 3.816, 18.133], [7.131, 1.646, 17.839], [9.101, 3.043, 23.744], [7.356, 2.993, 21.783], [2.112, 9.664, 22.253], [2.377, 6.934, 19.644], [0.36, 5.521, 21.976], [3.986, 8.205, 19.601], [9.514, 2.001, 16.26], [0.221, 2.502, 19.748], [9.081, 4.145, 20.051], [9.456, 9.336, 16.668], [10.548, 6.431, 18.769], [1.908, 5.384, 18.508], [5.648, 4.199, 20.163], [0.358, 8.246, 21.776], [7.366, 7.0, 23.368], [5.448, 0.521, 18.063], [7.368, 8.244, 21.778], [2.977, 5.807, 13.409], [9.354, 10.049, 11.282], [7.59, 8.491, 15.943], [3.056, 1.938, 15.726], [8.844, 6.716, 13.592], [8.88, 1.566, 19.669], [3.939, 9.663, 18.212], [6.756, 3.098, 15.132], [9.952, 1.198, 9.261], [2.496, 5.949, 16.665], [7.604, 0.241, 15.477], [10.501, 3.442, 16.284], [1.005, 8.976, 15.682], [1.362, 9.812, 12.254], [6.333, 1.298, 14.896], [7.23, 4.211, 18.153], [2.125, 0.978, 12.367], [6.927, 6.566, 12.585], [4.203, 3.313, 14.872], [4.976, 0.851, 16.004]]}, "run_times": ["melt and quench of 2 cells with the learned potential PET-MAD, 64 runs (164 atoms): 3,334 to 6,077 s each on 4 vCPUs (AMD EPYC).", "r²SCAN relaxation, 127 runs (164 atoms): 115 to 1,108 s each on 16 vCPUs (AMD EPYC, Intel Xeon).", "HSE06 single point, 4 runs (164 atoms): 477 to 693 s each on 16 vCPUs (AMD EPYC)."]}